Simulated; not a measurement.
{"formula": "MnGeP2", "space_group": "I-42d", "property": "relaxed structure and ground state", "method": {"name": "PBE0", "program": "dft", "in_general": "The crystal is relaxed with density functional theory in a plane-wave PAW code, using PBE0, a hybrid functional with a quarter of exact exchange, with spin. DFT starts from a learned potential's guess (PET-MAD or PET-OMat) where that lies near the starting structure, and from the starting structure too where the guess goes far. A few collinear magnetic orders are tried wherever a moment survives, and the relaxation keeps the starting symmetry unless such an order lowers it. All this is at 0 K, for perfectly ordered crystals, without zero-point energy, spin–orbit coupling, a Hubbard U or long-range dispersion forces. Here r²SCAN relaxes each crystal first and searches its magnetic orders. PBE0 then relaxes it again on a coarser k-mesh, and its energy is corrected to the usual mesh by the change that r²SCAN shows between the two. In HSE06, where we tested it, that leaves an error of about 2 meV per atom in an insulator, and up to 20 in a metal. Where both functionals give a crystal no moments and a gap of over 0.15 eV, and r²SCAN shows that the coarser mesh displaces its structure, that is corrected in the same way."}, "structure": {"cell": {"a": 5.642, "c": 10.601}, "sites": [["Mn", "4a", 0, 0, 0], ["Ge", "4b", 0, 0, 0.5], ["P", "8d", 0.2709, 0.25, 0.125]], "relaxed_in": "PBE0", "starting_structure": "a calculated one from the Alexandria database", "before_relaxation": {"space_group": "I-42d", "cell": {"a": 5.5, "c": 10.689}, "sites": [["Mn", "4a", 0, 0, 0], ["Ge", "4b", 0, 0, 0.5], ["P", "8d", 0.2387, 0.25, 0.125]]}}, "values": {"volume_Å3_per_atom": 21.09, "density_g_per_cm3": 3.73, "formation_energy_eV_per_atom": -0.31, "band_gap_eV": 2.66, "least_direct_gap_eV": 3.07, "magnetic_order": "antiferromagnetic", "net_spin_moment_μB_per_formula_unit": 0.0, "largest_atomic_spin_moment_μB": 4.21}, "notes_on_the_results": {"notes": ["Relaxed MnGeP₂: space group I-42d, 8 atoms in the primitive cell, 21.09 Å³ per atom, 3.73 g/cm³", "Neighbours: Mn has 4 P at 2.47 Å [MnP₄ tetrahedron, angles 107 to 115°]. Ge has 4 P at 2.33 Å [GeP₄ tetrahedron]. P has 2 Ge at 2.33 Å and 2 Mn at 2.47 Å. The shortest Mn–Mn distance is 3.87 Å, Mn–Ge 3.87 Å and Ge–Ge 3.87 Å.", "Formation energy: −0.310 eV per atom, from antiferromagnetic δ-Mn (space group Im-3m, not its usual form), Ge (space group Fd-3m) and black P (space group Cmce; measured enthalpies usually start from red P or else from white P, which lies higher).", "Magnetism: antiferromagnetic, with no net moment. Spins are opposed in all of the Mn–Mn pairs at 3.87 Å. The spins form alternating (001) layers, 2.7 Å apart. The moments within atomic spheres, whose radii are about 0.4 of each atom's shortest bond and so grow with it, are Mn ±4.20 μB. r²SCAN searched the magnetic orders from six collinear starts, and its best with opposed spins was then relaxed in PBE0, as were parallel spins. In PBE0 it lies 115 meV per Mn below them. On PBE0's own k-mesh, which can miss the band edges, the parallel state's gap is 1.26 eV, against this one's 2.67. In r²SCAN itself, the best order with opposed spins lies 198 meV per Mn below parallel spins. The parallel state has little or no gap there.", "r²SCAN had relaxed the crystal to 20.58 Å³ per atom.", "Band gap (PBE0): 2.66 eV, indirect, from Γ to the zone-boundary point k = (0, 0, 1). The least direct gap is 3.07 eV, at a point near k = (0.23, 0.05, 1). On this structure r²SCAN's gap is 1.27 eV, and its least direct gap is 1.51 eV. Here k is in the reciprocal axes of the conventional cell."]}, "run_times": {"this_calculation": ["The learned potential PET-OMat, first guess at the structure, which DFT may not use (8 atoms): 13 s on 4 vCPUs (AMD EPYC).", "r²SCAN single point, 11 runs (8 atoms, spin-polarised): from 10 s (200 k-points, light settings) to 24 s (600 k-points) on 4 vCPUs, summing to 2.6 min.", "r²SCAN single point, 4 runs (16 atoms, spin-polarised, light settings): from 7 s to 25 s (both of those: 128 k-points) on 16 vCPUs, summing to 54 s.", "r²SCAN relaxation (8 atoms, 245 k-points, spin-polarised, 6 steps): 8 s on 16 vCPUs (AMD EPYC).", "r²SCAN relaxation (8 atoms, 75 k-points, spin-polarised, 5 steps): 11 s on 4 vCPUs (AMD EPYC).", "PBE0 single point, 2 runs (8 atoms, 32 k-points, spin-polarised): 28 to 32 s each on 16 vCPUs.", "PBE0 single point, 2 runs (8 atoms, 32 k-points, spin-polarised): 61 to 67 s each on 16 vCPUs.", "PBE0 relaxation, 2 runs (8 atoms, 32 k-points, spin-polarised, 5 steps): 46 to 81 s each on 16 vCPUs.", "r²SCAN single point with band energies, 2 runs (8 atoms, 245 k-points, spin-polarised): 8 s (bands at 45 k-points) and 9 s (bands at 84 k-points) on 16 vCPUs (AMD EPYC).", "r²SCAN single point with band energies (8 atoms, 245 k-points, bands at 17 k-points, spin-polarised): 16 s on 4 vCPUs (Intel Xeon).", "PBE0 single point with band energies (8 atoms, 75 k-points, bands at 5 k-points, spin-polarised): 53 s on 16 vCPUs (AMD EPYC).", "Together these used 2.2 vCPU-hours."]}}